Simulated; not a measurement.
{"formula": "NbAs2", "space_group": "C2/m", "property": "Bader charges", "method": {"name": "r²SCAN, with Bader's analysis of the density", "program": "our DFT code", "known_error": "In our tests on over 100 crystals, our DFT code's and VASP's mean charges of an element differed by 0.01 e in the median, and by about 0.3 e at most, in perchlorates, where our DFT code's match a calculation with all the electrons."}, "notes": ["Sites are numbered by element in the order of the structure's list, and are given only where an element's atoms differ by 0.05 e or more.", "A Bader charge is not an oxidation state: in a salt it's usually smaller, and in an alloy it also counts how the atoms share the space.", "Our own script averages the atoms' charges, and gives any maximum of the density on a bond between two like atoms of a non-metal or metalloid to those atoms.", "Electrons between the atoms, as in an electride, count as an atom's unless the density has a maximum there."], "values": {"mean_charges_e": {"Nb": 1.29, "As": -0.65}, "charges_of_unlike_sites_e": {"As1": -0.48, "As2": -0.81}, "mean_basin_volumes_Å3": {"Nb": 13.7, "As": 20.5}}, "structure": {"cell": {"a": 9.375, "b": 3.416, "c": 7.841, "beta": 119.47}, "sites": [["Nb", "4i", 0.1573, 0, 0.1966], ["As", "4i", 0.1407, 0, 0.5286], ["As", "4i", 0.4052, 0, 0.1051]], "relaxed_in": "r²SCAN", "starting_structure": "a measured one from the Crystallography Open Database"}, "ground_state": {"method": "r²SCAN", "program": "our DFT code", "energy_above_hull_meV_per_atom": 0, "magnetic_order": "none"}, "run_times": {"this_property": ["Our DFT code, r²SCAN single point with Bader charges (6 atoms, 810 k-points): 21 s on 4 vCPUs (AMD EPYC)."]}}